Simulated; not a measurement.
{"formula": "CrRh3Ir2", "space_group": "P2_1/m", "property": "Mössbauer parameters", "of": {"nucleus": "193Ir"}, "method": {"name": "r²SCAN", "program": "dft", "known_error": "These runs use the DFT code's usual PAW data, as the ground state did."}, "notes": ["The hyperfine field rests on the calculated magnetic order, leaves out its orbital and dipolar parts, which can be as large, and isn't given as a value. It has hardly been tested at this nucleus, and may be several times off.", "Spin–orbit coupling is left out, which can move the gradients at and beside Ir. In our tests it moved some heavy elements' by next to nothing, and Bi's in Bi₂Se₃ by over half.", "The gradients are those of the magnetic state, whose order, uneven filling of the orbitals or slight distortion can give a site a gradient or an asymmetry that the structure's symmetry forbids.", "Where the asymmetry is near 1, the signs and Vzz's axis say little.", "The remaining notes are on the crystal's structure and ground state.", "r²SCAN puts the magnetic metals Cr, Fe and Co too low in energy beside many of their compounds, so one that has been made can seem unstable, most of all where that element is among its competing phases.", "r²SCAN can give a metal moments that are too large, or that the real one lacks, and can choose the wrong order."], "values": {"sites": {"Ir1": {"isomer_shift_mm_per_s": 0.83, "quadrupole_splitting_mm_per_s": 0.58, "Vzz_1e21_V_per_m2": 3.75, "asymmetry": 0.25, "Vzz_axis": "at 42° to its shortest bond (to Cr)", "contact_hyperfine_field_T": null}, "Ir2": {"isomer_shift_mm_per_s": 0.8, "quadrupole_splitting_mm_per_s": 0.42, "Vzz_1e21_V_per_m2": 2.45, "asymmetry": 0.81, "Vzz_axis": "along b", "contact_hyperfine_field_T": null}}, "mean_isomer_shift_mm_per_s": 0.82}, "structure": {"cell": {"a": 5.365, "b": 3.807, "c": 8.079, "beta": 90.19}, "sites": [["Cr", "2e", 0.1269, 0.25, 0.2466], ["Rh", "2e", 0.1253, 0.25, 0.5815], ["Rh", "2e", 0.6273, 0.25, 0.2524], ["Rh", "2e", 0.6285, 0.25, 0.9117], ["Ir", "2e", 0.1249, 0.25, 0.92], ["Ir", "2e", 0.6285, 0.25, 0.5854]], "relaxed_in": "r²SCAN", "starting_structure": "a calculated one from the Alexandria database"}, "ground_state": {"method": "r²SCAN", "program": "dft", "energy_above_hull_meV_per_atom": 39, "magnetic_order": "ferromagnetic"}, "notes_on_the_results": {"notes": ["The parameters are for atoms at rest. Velocities are for the γ ray of 73 keV. The splitting has the sign of eQVzz, for the ground level's tabulated quadrupole moment Q of +751 mb (Stone, IAEA, INDC(NDS)-0833, 2021). A site's number counts its element's sites in the structure's order.", "At Ir1 the calculation gives a contact hyperfine field of −32.6 T, counted as positive along the crystal's net spin moment.", "At Ir2 the calculation gives a contact hyperfine field of −26.6 T, counted as positive along the crystal's net spin moment.", "By Löwdin's projections in the DFT code, Ir1's d orbitals hold 7.86 electrons, and dxy + dx²−y² − (dxz + dyz)/2 − dz² is −0.05, with z along the axis of Vzz; Ir2's d orbitals hold 7.86 electrons, and dxy + dx²−y² − (dxz + dyz)/2 − dz² is −0.01, with z along the axis of Vzz. These counts move charge from anions to cations, so they compare only between sites with like neighbours, and to about 0.03 electron. A positive imbalance makes Vzz more positive, but uneven p orbitals, which aren't counted, often outweigh it.", "The isomer shift is against Ir metal, from the density at the nucleus by a straight line that is fitted to the measured shifts of 7 sites. So few sites make the known error itself unsure, and five of them are complex ions, which we calculated in salts of our own choice."]}, "run_times": {"this_property": ["r²SCAN single point with electric field gradients (12 atoms, 1,120 k-points, spin-polarised): 2.6 min on 16 vCPUs (Intel Xeon).", "r²SCAN single point with electric field gradients on a coarser k-mesh as a check (12 atoms, 528 k-points, spin-polarised): 51 s on 16 vCPUs (Intel Xeon).", "r²SCAN single point (12 atoms, 560 k-points, spin-polarised): 1.9 min on 16 vCPUs (Intel Xeon).", "Together these used 86 vCPU-minutes."]}}